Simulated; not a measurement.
{"formula": "CaZnO2", "space_group": "P3_121", "property": "relaxed structure and formation energy", "method": {"name": "r²SCAN", "program": "dft", "known_error": "On oxides and halides in our tests, it missed measured formation enthalpies by 0.07 eV per atom and volumes by 1% on average. Its competing phases and elements may have used any of our builds. Put on one zero, their energies agreed within 0.13 meV per atom in nine of ten, but about one magnetic run in fifty ended in another state."}, "notes": ["A learned potential took the relaxation's first steps, and DFT finished it. No distortion of lower symmetry was looked for, except any that an order of spins or orbitals brings, so the crystal may be unstable against one.", "The hull is built from a list of measured and predicted phases of these elements, in the same method. Most of those were relaxed by a learned potential and then loosely by DFT, which in a few left the potential's cell as it was.", "The formation energy is relative to fcc Ca, hcp Zn and O₂ molecules.", "The gap in r²SCAN is typically 20 to 30% too narrow, by our tests."], "caution": "Some of these results are doubtful; see the notes after them.", "values": {"formation_energy_eV_per_atom": -2.335, "energy_above_hull_meV_per_atom": 92, "cohesive_energy_eV_per_atom": 4.64, "band_gap_eV": 2.93, "gap_is_direct": true, "least_direct_gap_eV": 2.93, "density_g_per_cm3": 4.15, "volume_Å3_per_atom": 13.74, "magnetic_order": "none", "dimensions_of_bonding": 3, "is_polar": false, "nearest_neighbours_Å": {"Zn–O": 1.92, "Ca–O": 2.28}, "neighbours": {"Ca": "6 O (2 at 2.28, 2 at 2.30 and 2 at 3.07 Å) and 2 Zn at 3.07 Å [2 more O at 3.25 Å]", "Zn": "4 O (2 at 1.92 and 2 at 2.00 Å) [ZnO₄ tetrahedron, angles 99 to 125°]", "O": "2 Zn at 1.92 and 2.00 Å (133° apart) and 3 Ca (1 at 2.28, 1 at 2.30 and 1 at 3.07 Å)"}, "shortest_distances_of_other_pairs_Å": {"Zn–Zn": 3.6, "Ca–Ca": 3.72}, "lowest_mixture_of_other_formulas": [{"formula": "CaO", "space_group": "Fm-3m", "share_of_atoms": 0.5, "formation_energy_eV_per_atom": -3.219, "structure_is_from": "the Materials Project"}, {"formula": "ZnO", "space_group": "P6_3mc", "share_of_atoms": 0.5, "formation_energy_eV_per_atom": -1.636, "structure_is_from": "the Materials Project"}], "energy_above_that_mixture_meV_per_atom": 92}, "structure": {"cell": {"a": 5.466, "c": 6.373}, "sites": [["Ca", "3a", 0.355, 0, "1/3"], ["Zn", "3b", 0.395, 0, "5/6"], ["O", "6c", 0.0662, 0.6669, 0.9332]], "relaxed_in": "r²SCAN", "before_relaxation": {"source": "a calculated one from the Alexandria database", "space_group": "P3_121", "cell": {"a": 5.527, "c": 6.488}, "sites": [["Ca", "3a", 0.3565, 0, "1/3"], ["Zn", "3b", 0.3939, 0, "5/6"], ["O", "6c", 0.0622, 0.6643, 0.9316]]}}, "notes_on_the_results": {"notes": ["In a separate calculation of its elastic constants at 0 K, a strain lowered the structure's energy, so it came out mechanically unstable. These values are for it undistorted.", "Through its 6 O, Ca shares edges with 2 Ca and 4 Zn, and corners with 8 Ca (Ca–O–Ca 108 to 154°) and 4 Zn. Through its 4 O, Zn shares edges with 4 Ca, and corners with 4 Ca and 4 Zn (Zn–O–Zn 133°).", "Another structure of this formula, one built by analogy with a form of SrZnO₂, in space group Pnma, lies 58 meV per atom below the crystal. That structure has a formation energy of −2.394 eV per atom and 11.9 Å³ per atom, and is listed with 16 atoms in its primitive cell. On its own mesh of k-points, that structure's gap is 2.7 eV in r²SCAN.", "The relaxed crystal is itself among the listed phases, one built by analogy with a form of BaZnO₂.", "No moments survive from a start with parallel spins.", "The band gap is direct, at Γ."]}, "run_times": {"relaxation_and_ground_state": ["The learned potential PET-MAD, first guess at the structure, which DFT may not use (12 atoms): 13 s on 4 vCPUs (AMD EPYC).", "r²SCAN single point, 2 runs (12 atoms): 19 s (72 k-points, spin-polarised) and 21 s (288 k-points) on 4 vCPUs (AMD EPYC).", "r²SCAN relaxation (12 atoms, 72 k-points, 4 steps): 10 s on 4 vCPUs (AMD EPYC).", "r²SCAN single point with band energies, 2 runs (12 atoms, 72 k-points): 9 s (bands at 4 k-points) and 29 s (bands at 78 k-points) on 4 vCPUs (AMD EPYC).", "Together these used 6.7 vCPU-minutes."]}}